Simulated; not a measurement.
{"formula": "Cs3Ca2US6", "space_group": "C2/m", "property": "orbital make-up of the electronic states", "method": {"name": "r²SCAN+rVV10, with Löwdin's projections of the states", "program": "our DFT code", "known_error": "In our tests on 61 crystals, our DFT code and VASP agreed within 0.05 eV on a centre and 1 point on a share nine times in ten, but another choice of orbitals often changes a share by 10 to 60% of itself, and typically moves a centre by 0.1 eV, or by 0.3 for an early metal's d and 0.7 for a metal's p."}, "notes": ["Our DFT code projects the states on free atoms' orbitals, made orthogonal by Löwdin's method, and our own script averages over energy, so counts and shares are approximate.", "A shell's centre is the mean energy of the middle 80% of its filled states, over all its element's atoms, and its marks are the means around their 10% and 90% points. Its count includes its share of the bonds, so a formally empty shell has one too.", "Energies are from the valence-band top, and states are counted down to −12 eV, or −17 for Cs 5p, U 6d and S 3p. A shell may have gaps between its marks, so its centre is a mean and needn't be a level. Weight in a distant band can pull a mark far out, and the centre too.", "In reality the 5f states of U are much changed by spin–orbit coupling and by correlation, which are left out, so their figures are only a rough guide.", "The shares of the highest filled and the lowest empty state are means over any states that are degenerate with them. Those within 0.3 eV can differ, since a flatter band nearby can outweigh that state.", "The rest of the states lies in shells that aren't named, such as most elements' outer s, or in no orbital, as between the atoms. Most metals' empty p shells aren't projected on, so their neighbours' counts and shares take in part of that weight.", "The empty d shell of Ca is projected on for the shares, and not for the counts.", "The empty d shell of Cs isn't projected on, so the other atoms' shares take in part of that weight.", "The d shells of Ca and U are wide enough to take in part of the neighbours' states, so their weight in the filled states can be too high.", "These states are calculated without spin–orbit coupling, which would split Cs 5p.", "The remaining notes are on the crystal's structure and ground state.", "A partly filled 5f shell has several states in r²SCAN, and a calculation can end in one that is up to 0.1 eV per atom above the lowest, with another gap and another ranking of the magnetic orders.", "The ground state's moments on uranium are the spins alone, without the orbital moments that spin–orbit coupling brings. The real moments on uranium, and their order, may be quite different, or they may vanish.", "r²SCAN puts the filled 5f levels of uranium too high and the empty ones too low, so the real gap may be much wider than r²SCAN's.", "With spin–orbit coupling a gap in r²SCAN+rVV10 is usually too narrow, so it needn't be nearer the real one than the gap without.", "r²SCAN+rVV10 can choose the wrong magnetic order, or give one to a crystal that really has none."], "caution": "The crystal's structure or ground state is in some doubt; see the notes after the results.", "values": {"filled_shells": {"Cs 5p": {"electrons_per_atom": 6.0, "centre_eV": -8.41, "lower_mark_eV": -9.0, "upper_mark_eV": -8.1}, "U 6d": {"electrons_per_atom": 2.7, "centre_eV": null, "lower_mark_eV": null, "upper_mark_eV": -1.9}, "U 5f": {"electrons_per_atom": 2.8, "centre_eV": -0.82, "lower_mark_eV": -1.8, "upper_mark_eV": 0.0}, "S 3p": {"electrons_per_atom": 5.0, "centre_eV": -1.7, "lower_mark_eV": -2.7, "upper_mark_eV": -0.9}}, "shares_within_0.3_eV_of_the_valence_band_top_percent": {"U 5f": 99}, "shares_within_0.3_eV_of_the_conduction_band_bottom_percent": {"U 5f": 69, "S 3p": 21, "Ca 3d": 3, "the rest": 6}, "shares_of_the_highest_filled_state_percent": {"U 5f": 100}, "shares_of_the_lowest_empty_state_percent": {"U 5f": 74, "S 3p": 15, "Ca 3d": 4, "the rest": 7}, "other_spins_edge_below_the_valence_band_top_eV": 0.68, "other_spins_edge_above_the_conduction_band_bottom_eV": 0.39, "top_and_bottom_have_opposite_spins": false}, "structure": {"cell": {"a": 7.12, "b": 12.319, "c": 8.322, "beta": 106.44}, "sites": [["Cs", "2a", 0, 0, 0], ["Cs", "4g", 0, 0.3255, 0], ["Ca", "4h", 0, 0.166, 0.5], ["U", "2d", 0, 0.5, 0.5], ["S", "4i", 0.2524, 0, 0.6861], ["S", "8j", 0.216, 0.3448, 0.682]], "relaxed_in": "r²SCAN+rVV10", "starting_structure": "a calculated one from the Alexandria database"}, "ground_state": {"method": "r²SCAN+rVV10", "program": "our DFT code", "energy_above_hull_meV_per_atom": 0, "magnetic_order": "ferromagnetic", "kind_of_order_is_decided_in_this_method": false}, "notes_on_the_results": {"notes": ["Part of U 6d lies far down, among the s bands, which pull its lower mark down to −11.7 eV, and can pull its centre too, which comes out at −4.20 eV, so neither is given as a value.", "The highest energy at which Cs 5p holds most of the states is −7.93 eV, and the next band begins 4.70 eV above that.", "The remaining notes are on the crystal's structure and ground state.", "The magnetic order is undecided, since the lowest states are too close to rank with confidence. The spins lie 7.1 Å or more apart and hardly couple, so they would be paramagnetic at all but the lowest temperatures."]}, "run_times": {"this_property": ["Our DFT code, r²SCAN+rVV10 single point with density of states, 2 runs (12 atoms, 100 k-points, 700-point k-mesh for the density of states, spin-polarised): 2.0 min each on 16 vCPUs (Intel Xeon).", "Of these, the runs added for the analysis of the shells (methods run: r²SCAN+rVV10) used 31 vCPU-minutes.", "Of these, the runs added for the analysis of the band edges (methods run: r²SCAN+rVV10) used 33 vCPU-minutes.", "A calculation may also rest on runs that weren't added for it."]}}